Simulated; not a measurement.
{"formula": "Rb2LiLaBr6", "space_group": "P2_1/c", "property": "band gap", "method": {"name": "HSE06, without phonons or spin–orbit coupling, but for the values that name the coupling", "program": "dft"}, "notes": ["The change that spin–orbit coupling makes to the gap is from HSE06 made self-consistent with it.", "Coordinates of k are in the reciprocal axes of the conventional cell."], "structure": {"cell": {"a": 7.655, "b": 7.95, "c": 13.359, "beta": 124.43}, "sites": [["Rb", "4e", 0.229, 0.0639, 0.7484], ["Li", "2a", 0, 0, 0], ["La", "2d", 0.5, 0, 0.5], ["Br", "4e", 0.1513, 0.2091, 0.4601], ["Br", "4e", 0.256, 0.6948, 0.4627], ["Br", "4e", 0.3161, 0.0105, 0.2401]], "relaxed_in": "r²SCAN+rVV10", "starting_structure": "a calculated one from the Alexandria database"}, "values": {"band_gap_eV": 5.65, "gap_type": "indirect, but nearly direct", "valence_top_at": "zone-boundary point k = (0.5, 0.5, −0.5)", "conduction_bottom_at": "Γ", "least_direct_gap_eV": 5.67, "least_direct_gap_at": "Γ", "band_gap_with_spin_orbit_eV": 5.54, "gap_type_with_spin_orbit": "direct", "valence_top_with_spin_orbit_at": "Γ", "least_direct_gap_with_spin_orbit_eV": 5.54}, "ground_state": {"method": "r²SCAN+rVV10", "program": "dft", "energy_above_hull_meV_per_atom": 43, "band_gap_eV": 4.54, "magnetic_order": "none"}, "notes_on_the_results": {"on_the_method": {"known_error": "In our tests on ten ionic halides to which it gave 4 to 6 eV, HSE06 was 1.1 to 2.6 eV narrower than the measured band gap."}}, "run_times": {"this_property": ["HSE06 single point with band energies (20 atoms, 8 k-points, bands at 5 k-points): 55 s on 16 vCPUs (Intel Xeon).", "r²SCAN+SOC single point with band energies (20 atoms, 12 k-points, with a search for the band edges over many further k-points): 30 s on 16 vCPUs (Intel Xeon).", "HSE06+SOC single point with band energies (20 atoms, 8 k-points, bands at 1 k-point): 92 s on 32 vCPUs (Intel Xeon).", "r²SCAN single point (20 atoms, 18 k-points): 21 s on 4 vCPUs (Intel Xeon).", "r²SCAN single point (20 atoms, 75 k-points): 10 s on 16 vCPUs (Intel Xeon).", "r²SCAN single point with band energies, 3 runs (20 atoms, 18 k-points): from 16 s (bands at 28 k-points) to 21 s (bands at 17 k-points) on 16 vCPUs (Intel Xeon), summing to 56 s.", "Together these used 91 vCPU-minutes."]}}